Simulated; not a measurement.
{"formula": "PdAl2", "space_group": "Fm-3m", "property": "vacancy", "of": {"defect": "Pd vacancy", "charge": 0}, "method": {"name": "r²SCAN supercell, relaxed in a fixed cell", "program": "dft", "known_error": "In 25 pure metals the vacancy's energy was 0.3 eV from the measured one on average and up to 1.1 eV off; no alloy or metallic compound was checked, and of magnetic compounds only two oxides, whose O vacancies were 0.3 and 0.9 eV too high."}, "notes": ["It is in a supercell of 48 atoms that repeats every 10.2 Å.", "In the compound the chemical potential of Pd is at most its element's, and wherever it is lower, the vacancy costs less by as much."], "values": {"formation_energy_with_its_atom_put_in_its_element_eV": 2.94, "the_same_with_no_atom_moved_eV": 3.07, "element_as": "fcc Pd (space group Fm-3m, ferromagnetic in r²SCAN, unlike the real metal; the moments lower it by about 10 meV per atom)", "change_of_net_moment_muB": 0.0}, "structure": {"cell": {"a": 5.902}, "sites": [["Pd", "4a", 0, 0, 0], ["Al", "8c", 0.25, 0.25, 0.25]], "relaxed_in": "r²SCAN", "starting_structure": "a calculated one from the Materials Project"}, "ground_state": {"method": "r²SCAN", "program": "dft", "energy_above_hull_meV_per_atom": 39, "magnetic_order": "none"}, "notes_on_the_results": {"notes": ["Relaxing moves the nearest atoms: 8 Al by 0.06 Å inwards on average.", "A learned potential (PET-OMat) gave DFT its first guess, and found no other low minimum by pushing the atoms around this vacancy."]}, "run_times": {"this_property": ["The learned potential PET-OMat, relaxations of a supercell with a vacancy (47 atoms, 1 defect position): 33 s on 16 vCPUs (AMD EPYC).", "r²SCAN relaxation in a fixed cell, 2 runs (3×3×3 k-mesh): 10 s (47 atoms, 5 steps) and 11 s (48 atoms, 4 steps) on 16 vCPUs (AMD EPYC).", "r²SCAN single point, 3 runs (47 atoms): from 12 s to 17 s (both of those: 3×3×3 k-mesh, spin-polarised) on 16 vCPUs (AMD EPYC), summing to 44 s.", "r²SCAN single point, 3 runs: from 5 s (3 atoms, 432 k-points) to 20 s (47 atoms, 3×3×3 k-mesh) on 4 vCPUs (AMD EPYC), summing to 31 s.", "Together these used 28 vCPU-minutes.", "Its runs, timed or not, include those on the perfect crystal, but not any shared ones behind its element's energy."]}}